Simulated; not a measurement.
{"formula": "La2CoTiO6", "space_group": "P2_1/c", "property": "electronic permittivity and Born charges", "method": {"name": "HSE06 perturbation theory, with the ions held, on the structure from r²SCAN+U (U = 2.3 eV on Co and 1.4 eV on Ti), in its magnetic order", "program": "dft", "known_error": "In our tests of HSE06 on 15 magnetic insulators, beside four in which it gave no value or didn't finish, the electronic permittivity was typically 6% from the measured one, and no crystal's mean error was much over 10%, except in two compounds of Eu, whose values were 20 and 51% too high."}, "notes": ["The indices and the reflectance, at normal incidence, hold well below the gap and above the vibrations, and the polarisability is by Clausius and Mossotti's relation. A single permittivity is a mean over directions, and the single index and the reflectance follow from the mean electronic permittivity. The principal indices are listed lowest first, and the birefringence is their spread.", "Tensors have x along a and y in the plane of a and b, and a Born tensor is that of the atom at its site's listed position, with a row for each direction of the field. An element's sites are numbered in the structure's order.", "The structure's stability wasn't tested in HSE06.", "The remaining notes are on the crystal's structure and ground state.", "In our tests on oxides, the gap in r²SCAN with a U missed measured ones by 0.5 eV on average, and was about as often too wide as too narrow.", "r²SCAN+U can choose the wrong magnetic order, or give one to a crystal that really has none."], "caution": "Some of these results are doubtful; see the notes after them.", "structure": {"cell": {"a": 5.561, "b": 5.64, "c": 9.644, "beta": 125.1}, "sites": [["La", "4e", 0.2578, 0.0412, 0.7494], ["Co", "2a", 0, 0, 0], ["Ti", "2d", 0.5, 0, 0.5], ["O", "4e", 0.1771, 0.0213, 0.2587], ["O", "4e", 0.2614, 0.7025, 0.0418], ["O", "4e", 0.3445, 0.2192, 0.0452]], "relaxed_in": "r²SCAN+U (U = 2.3 eV on Co and 1.4 eV on Ti)", "starting_structure": "a calculated one from the Open Quantum Materials Database"}, "values": {"electronic_permittivity": 4.88, "refractive_index": 2.21, "principal_refractive_indices": [2.198, 2.212, 2.22], "birefringence": 0.022, "reflectance_below_the_gap": 0.142, "electronic_polarisability_Å3_per_formula_unit": 16.7, "electronic_permittivity_tensor": [[4.92, 0, -0.02], [0, 4.89, 0], [-0.02, 0, 4.83]], "born_charges_e": [{"site": "La", "mean": 4.25, "tensor": [[4.41, -0.28, -0.14], [-0.17, 4.23, -0.01], [0.11, 0.13, 4.11]]}, {"site": "Co", "mean": 2.36, "tensor": [[2.3, -0.12, 0.13], [0, 2.42, -0.05], [-0.06, -0.05, 2.35]]}, {"site": "Ti", "mean": 5.49, "tensor": [[5.53, -0.07, 0.07], [-0.25, 5.44, -0.18], [-0.25, 0, 5.49]]}, {"site": "O1", "mean": -2.73, "tensor": [[-2.53, -0.23, -0.38], [-0.23, -2.18, 0.14], [-0.42, 0.15, -3.47]]}, {"site": "O2", "mean": -2.71, "tensor": [[-3.15, 0.56, 0.2], [0.58, -2.72, -0.09], [0.24, 0, -2.26]]}, {"site": "O3", "mean": -2.73, "tensor": [[-2.64, -0.6, 0.22], [-0.6, -3.26, 0.4], [0.22, 0.39, -2.3]]}]}, "ground_state": {"method": "r²SCAN+U", "program": "dft", "energy_above_hull_meV_per_atom": 0, "magnetic_order": "antiferromagnetic"}, "notes_on_the_results": {"notes": ["The field's k-mesh was a little too coarse. So HSE06's response is corrected by half of the change that PBEsol+U shows from that mesh to a converged one, since HSE06's electronic permittivity changed by about that share in our tests. Uncorrected, the mean electronic permittivity is 4.85.", "The remaining notes are on the crystal's structure and ground state.", "Learned potentials relaxed some other structures of this formula and put them higher, and DFT didn't calculate them, so one may still be lower."]}, "run_times": {"this_property": ["HSE06 single point (40 atoms, 9 k-points, spin-polarised): 14 min on 16 vCPUs (AMD EPYC).", "HSE06 DFPT permittivity and Born charges with their ground state (40 atoms, 9 k-points, spin-polarised): 41 min on 32 vCPUs (AMD EPYC).", "PBEsol+U single point, 2 runs (40 atoms, 16 k-points, spin-polarised): 64 s to 1.8 min each on 4 vCPUs (AMD EPYC).", "PBEsol+U single point (40 atoms, 80 k-points, spin-polarised): 40 s on 16 vCPUs (AMD EPYC).", "PBEsol+U search for the lowest filling of the orbitals (40 atoms, 9 k-points, spin-polarised, light settings): 4.7 min on 4 vCPUs (AMD EPYC).", "PBEsol+U single point with band energies, 3 runs (40 atoms, 80 k-points, spin-polarised): from 55 s (bands at 10 k-points) to 80 s (bands at 63 k-points) on 16 vCPUs (AMD EPYC), summing to 3.4 min.", "PBEsol+U DFPT permittivity and Born charges with their ground state (40 atoms, 9 k-points, spin-polarised): 4.8 min on 16 vCPUs (AMD EPYC).", "PBEsol+U DFPT permittivity and Born charges with their ground state (40 atoms, 32 k-points, 128-point k-mesh for the field's response in a reduced basis, spin-polarised): 12 min on 32 vCPUs (AMD EPYC).", "Together these used 35 vCPU-hours."]}}